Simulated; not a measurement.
{"formula": "Zn3As2O6", "space_group": "Pbam", "property": "pair of antisites", "of": {"defect": "As and Zn on each other's sites", "charge": 0}, "method": {"name": "r²SCAN supercell, relaxed in a fixed cell", "program": "dft", "known_error": "It wasn't checked against measurement; in our tests larger cells changed it by up to 0.52 eV, and may change it by more where the two atoms aren't neighbours or leave their sites."}, "notes": ["Two nearby atoms of unlike elements, from among As and Zn, were exchanged in a supercell of 88 atoms that repeats every 9.9 Å, and all atoms were relaxed in the fixed cell.", "Only the neutral defect was calculated, though in a crystal with a gap a charged one may cost less.", "An element's sites are numbered in the order in which the structure lists them.", "The remaining notes are on the crystal's structure and ground state.", "The gap in r²SCAN is typically 20 to 30% too narrow, by our tests."], "structure": {"cell": {"a": 6.139, "b": 14.375, "c": 7.818}, "sites": [["Zn", "4e", 0, 0, 0.1852], ["Zn", "8i", 0.067, 0.2217, 0.2844], ["As", "4g", 0.0885, 0.6254, 0], ["As", "4h", 0.2268, 0.4017, 0.5], ["O", "4g", 0.1657, 0.0614, 0], ["O", "4h", 0.164, 0.2812, 0.5], ["O", "8i", 0.0863, 0.8957, 0.3261], ["O", "8i", 0.1524, 0.6998, 0.1748]], "relaxed_in": "r²SCAN", "starting_structure": "a measured one from the Crystallography Open Database"}, "values": {"energy_to_exchange_two_nearby_atoms_eV": 2.62}, "ground_state": {"method": "r²SCAN", "program": "dft", "energy_above_hull_meV_per_atom": 0, "magnetic_order": "none"}, "notes_on_the_results": {"notes": ["The cheapest pair is As1–Zn1 (3.42 Å), whose exchange takes 2.62 eV.", "The mean distance to the atoms that were nearest to each site goes from 1.78 to 1.88 Å with Zn on As1's site (3 O, which end at 1.81 to 2.01 Å) and from 1.96 to 1.96 Å with As on Zn1's site (4 O, which end at 1.75 to 2.24 Å). The distances that shorten by 0.4 Å or more, to under 3.6 Å, are 1 Zn–Zn from 3.37 to 2.96 Å, 1 As–O from 3.90 to 3.43 Å, 1 O–Zn from 3.99 to 3.54 Å and 1 O–O from 3.52 to 2.87 Å. In all, 1 As, 1 Zn and 1 O move by 0.6 to 0.7 Å.", "The crystal's gap in r²SCAN is 3.90 eV, and the swap leaves no level deep in it, and no free electrons or holes.", "A learned potential (PET-OMat) finds the crystal itself ready to distort, which may be its own error, so DFT started from the undistorted crystal. Other minima weren't looked for, and one may be lower. Also relaxed: As2–Zn2 (3.24 Å), 0.21 eV higher; As1–Zn2 (3.27 Å), 0.28 eV higher; As2–Zn1 (3.30 Å), 0.43 eV higher; As1–Zn2 (3.37 Å), 0.49 eV higher; As2–Zn2 (3.22 Å), 0.71 eV higher."]}, "run_times": {"this_property": ["The learned potential PET-OMat, relaxations of a supercell with an antisite pair (88 atoms, 6 defect positions): 49 s on 16 vCPUs (Intel Xeon).", "r²SCAN relaxation in a fixed cell, 7 runs (88 atoms, 4 k-points): from 52 s (6 steps) to 2.2 min (11 steps) on 16 vCPUs (Intel Xeon), summing to 10 min.", "r²SCAN single point, 14 runs: from 16 s (44 atoms, 32 k-points) to 55 s (88 atoms, 4 k-points, spin-polarised) on 16 vCPUs (Intel Xeon), summing to 10 min.", "r²SCAN single point (44 atoms, 8 k-points): 16 s on 4 vCPUs (Intel Xeon).", "Together these used 5.6 vCPU-hours.", "Its runs, timed or not, include those on the perfect crystal."]}}